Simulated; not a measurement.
{"formula": "RbSmSe2", "space_group": "R-3m", "property": "infrared spectrum", "method": {"name": "r²SCAN+rVV10, from the harmonic vibrations at Γ and the Born charges, with the response to a field in r²SCAN", "program": "our DFT code", "known_error": "In our tests of r²SCAN on 200 measured infrared and Raman lines of 41 crystals, half of the frequencies were within 1.6% and nine in ten within 7%, soft ones worst, but no intensity was compared with a measurement; none of those tests used our PAW files with 4f in the core."}, "notes": ["By symmetry, the optical modes are A1g + Eg, seen in Raman spectra alone; and 2A2u + 2Eu, seen in infrared spectra alone.", "Only a few kinds of bond are examined in naming a mode's motion, so it may also stretch others.", "The lines are at their harmonic, transverse frequencies. Stability away from Γ wasn't calculated. Intensities are areas, averaged over directions and for a mole of the formula as it's written. A relative one has the largest as 100, and is null where symmetry forbids the line. Brackets give the direction of the field that is absorbed. Only the main shares of the kinetic energy are given.", "The remaining notes are on the crystal's structure and ground state.", "Sm is calculated as trivalent, with its 4f electrons held in the core, so their moment and levels are left out. Its PAW file is pslibrary's, regenerated with an added f projector that was set by agreement with VASP.", "Sm's empty 4f level may really lie below the conduction band, and narrow the gap.", "The gap in r²SCAN+rVV10 is usually too narrow, unless a real 4f level lies inside it."], "values": {"infrared_active_lines": 4, "strongest_line_cm-1": 123, "its_intensity_km_per_mol": 649, "total_intensity_km_per_mol": 793, "highest_polar_longitudinal_frequency_cm-1": 200, "lines": [{"frequency_cm-1": 72, "symmetry": "Eu (⊥ c)", "relative_intensity": 0, "raman_active": false, "kinetic_energy": "Rb 74%, Sm 23%"}, {"frequency_cm-1": 111, "symmetry": "A2u (∥ c)", "relative_intensity": 10, "raman_active": false, "kinetic_energy": "Rb 77%, Se 17%"}, {"frequency_cm-1": 123, "symmetry": "Eu (⊥ c)", "relative_intensity": 100, "raman_active": false, "kinetic_energy": "Se 57%, Sm 39%", "motion": "stretches Sm–Se"}, {"frequency_cm-1": 129, "symmetry": "Eg", "relative_intensity": null, "raman_active": true, "kinetic_energy": "Se 100%"}, {"frequency_cm-1": 162, "symmetry": "A1g", "relative_intensity": null, "raman_active": true, "kinetic_energy": "Se 100%"}, {"frequency_cm-1": 174, "symmetry": "A2u (∥ c)", "relative_intensity": 12, "raman_active": false, "kinetic_energy": "Sm 56%, Se 43%", "motion": "stretches Sm–Se"}]}, "structure": {"cell": {"a": 4.277, "c": 23.718}, "sites": [["Rb", "3a", 0, 0, 0], ["Sm", "3b", 0, 0, 0.5], ["Se", "6c", 0, 0, 0.2337]], "relaxed_in": "r²SCAN+rVV10", "starting_structure": "a measured one from the Crystallography Open Database"}, "ground_state": {"method": "r²SCAN+rVV10", "program": "our DFT code", "energy_above_hull_meV_per_atom": 0, "magnetic_order_without_4f_moments": "none"}, "notes_on_the_results": {"notes": ["The Born charges, as means over directions and each element's atoms, are 1.28 for Rb, 3.59 for Sm and −2.43 for Se. A line's dipole needn't follow from the mean Born charges, since their principal values run from 1.01 to 1.82 for Rb, from 1.87 to 4.45 for Sm and from −2.73 to −1.84 for Se."]}, "run_times": {"this_property": ["Our DFT code, r²SCAN+rVV10 finite-difference Γ-point phonons with their ground state (4 atoms, 196 k-points): 94 s on 16 vCPUs (AMD EPYC).", "Our DFT code, r²SCAN DFPT permittivity and Born charges with their ground state (4 atoms, 196 k-points, 256-point k-mesh for the field's response in a reduced basis, 672-point k-mesh for the sum of the electric susceptibility): 3.1 min on 4 vCPUs (AMD EPYC).", "Together these used 38 vCPU-minutes."]}}